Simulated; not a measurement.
{"material": "amorphous Ti₅₄Hf₃₇Zr₉ oxide", "family": "amorphous high-κ oxides", "design": {"base": "Ti", "second": "Hf", "second_percent": 37, "third": "Zr", "third_percent": 9, "fourth": null, "fourth_percent": 0, "nitrogen": 0}, "nominal_atomic_percent": {"Hf": 12.33, "O": 66.67, "Ti": 18.0, "Zr": 3.0}, "method": "One cell of this glass, which learned potentials quenched from the melt and DFT then relaxed. One cell's values scatter about the glass's. Springs kept the hot anions from pairing. So fast a quench leaves more disorder than a real glass has, and the composition may really crystallise or unmix. VASP then calculated the cells in r²SCAN+rVV10 at one k-point, without spin. A cell counts as relaxed if no force is over 0.15 eV/Å. A learned potential proposes how the ions follow a strain or a field, and directions in which it slides are pinned. That can leave one cell's modulus a fifth too high. The moduli are Voigt's averages, an upper bound. Neighbours are counted within 1.32 times the cation's usual distance to its three nearest anions, and their means are over the cations. The mean bond length averages each kind of bond's median. The formation energy is from the elements' crystals and molecules, whose runs had their own cutoff and k-meshes, with no correction. The electrons' responses are plain r²SCAN's. The spectrum is of independent electrons on a finer mesh, with the empty bands raised by HSE06's shift. Tauc's line is fitted where α is 30,000 to 200,000 per cm, and no gap is given where it ends well below the cells' lowest transitions. The index is at 633 nm, from ε∞ in a finite field, with that spectrum's dispersion.", "check_against_measurements": {"summary": "Against measurements on dense films and bulk glasses of oxides and oxynitrides, this method's mean error, and its root-mean-square error in a change, were: density 1% low and 5% (45 cases); Young's modulus 18% low and 21% (29 cases); index 1% high and 3% (34 cases); dielectric constant κ 3% low and 37% (76 cases); Tauc gap 13% low and 23% (31 cases, and 1 with no value). Over amorphous materials of all sorts, they were 1% high and 2% for 50 bond lengths, and 1% high and 13% for 53 coordination numbers. No formation energy or thermal conductivity was compared.", "properties": {"density": {"bar": "met", "least_change_taken_as_resolved": "12%"}, "Young's modulus": {"bar": "missed, with an error in a change of 21% (23% among films), against a bar of 11% and 64% for predicting no change", "least_change_taken_as_resolved": "26%"}, "refractive index": {"bar": "missed, with an error in a change of 4.1% among films, against a bar of 3.5% and 19% for predicting no change", "least_change_taken_as_resolved": "7%"}, "dielectric constant κ": {"bar": "missed, with an error in a change of 37% (45% among films), against a bar of 15% and 90% for predicting no change", "least_change_taken_as_resolved": "57%"}, "Tauc gap": {"bar": "missed, with an error in a change of 23%, against a bar of 9% and 39% for predicting no change", "least_change_taken_as_resolved": "26%"}, "mean bond length": {"bar": "missed, with an error in a change of 2.7% among films, against a bar of 2% and 22% for predicting no change", "least_change_taken_as_resolved": "4%"}, "mean coordination number": {"bar": "missed, with an error in a change of 13% (15% among films), against a bar of 10% and 69% for predicting no change", "least_change_taken_as_resolved": "17%"}}}, "atoms_in_the_cell": {"Hf": 12, "O": 66, "Ti": 18, "Zr": 3}, "density_g_per_cm3": 6.103, "youngs_modulus_gpa": 130.528, "mean_coordination": 5.909, "mean_bond_length_angstrom": 2.024, "formation_energy_ev_per_atom": -3.482, "bulk_modulus_gpa": 102.851, "shear_modulus_gpa": 50.652, "failures": [], "structure_from_the_learned_potential": {"cubic_cell_side_angstrom": 10.535, "positions_angstrom": {"Hf": [[1.583, 0.404, 0.79], [4.293, 2.555, 5.315], [9.115, 3.091, 5.904], [9.462, 8.922, 0.565], [9.475, 0.674, 8.111], [0.824, 4.694, 4.263], [9.077, 6.628, 2.824], [4.406, 7.768, 2.327], [10.178, 7.809, 5.836], [5.991, 4.904, 7.744], [4.709, 5.563, 4.717], [6.844, 7.742, 5.564]], "O": [[5.639, 9.426, 2.345], [7.516, 0.374, 7.537], [3.401, 7.809, 0.424], [8.565, 7.506, 4.553], [4.958, 0.702, 7.711], [8.302, 8.446, 2.21], [9.596, 1.08, 6.029], [9.774, 5.674, 8.487], [6.008, 1.207, 10.085], [5.632, 7.31, 3.976], [8.239, 2.096, 9.475], [6.798, 3.359, 1.224], [2.463, 9.379, 6.981], [1.085, 6.99, 6.968], [3.436, 2.045, 3.298], [8.344, 8.197, 9.698], [0.296, 6.684, 4.095], [10.202, 6.971, 1.19], [9.888, 4.244, 0.041], [5.136, 3.74, 3.854], [6.128, 2.052, 6.195], [1.578, 4.133, 2.327], [4.859, 5.394, 9.672], [1.208, 0.389, 2.885], [2.937, 2.121, 9.056], [5.283, 3.232, 8.698], [3.359, 9.419, 3.266], [3.396, 6.999, 5.348], [1.858, 4.35, 8.162], [9.006, 0.36, 3.459], [10.113, 2.793, 7.884], [2.816, 4.484, 4.476], [5.784, 7.13, 0.804], [5.329, 8.851, 6.482], [0.5, 9.35, 4.744], [4.064, 3.655, 0.944], [5.185, 9.154, 9.407], [7.378, 5.502, 2.423], [7.657, 3.618, 7.424], [10.156, 4.736, 5.848], [10.309, 10.41, 9.951], [2.483, 2.258, 6.19], [9.686, 4.619, 2.854], [4.362, 5.653, 2.497], [2.26, 7.309, 2.537], [7.802, 3.266, 4.426], [10.13, 9.3, 7.422], [6.289, 6.917, 8.267], [4.51, 4.337, 6.46], [0.109, 2.656, 4.34], [8.443, 7.468, 6.949], [9.019, 2.4, 1.782], [1.007, 0.73, 7.924], [8.128, 10.5, 0.988], [1.975, 5.577, 10.344], [3.629, 0.59, 1.118], [6.385, 1.143, 2.474], [2.392, 10.012, 9.703], [3.523, 7.075, 8.282], [6.408, 5.795, 5.886], [7.517, 5.096, 9.474], [0.9, 9.066, 1.405], [1.074, 2.254, 0.507], [4.762, 0.566, 4.754], [7.082, 9.753, 4.801], [0.918, 7.778, 9.511]], "Ti": [[0.032, 3.379, 1.429], [1.636, 7.142, 0.732], [3.394, 3.748, 2.707], [8.121, 6.839, 8.648], [7.966, 3.702, 2.745], [8.953, 3.947, 9.079], [3.63, 8.038, 6.752], [4.586, 0.456, 2.774], [1.048, 6.063, 8.512], [1.64, 2.422, 7.714], [7.379, 1.601, 0.697], [1.596, 8.999, 3.235], [10.455, 0.767, 4.319], [4.814, 7.472, 9.671], [7.437, 10.031, 2.857], [6.009, 0.134, 6.084], [1.242, 9.363, 8.315], [6.499, 1.915, 8.189]], "Zr": [[5.757, 5.098, 1.034], [4.239, 0.348, 9.527], [3.345, 4.032, 9.625]]}}, "structure_relaxed_by_dft": {"cubic_cell_side_angstrom": 10.564, "positions_angstrom": {"Hf": [[1.589, 0.394, 0.784], [4.273, 2.584, 5.313], [9.143, 3.077, 5.938], [9.495, 8.943, 0.577], [9.524, 0.671, 8.151], [0.827, 4.697, 4.273], [9.105, 6.655, 2.838], [4.421, 7.781, 2.33], [10.193, 7.856, 5.839], [6.001, 4.909, 7.767], [4.71, 5.588, 4.74], [6.858, 7.778, 5.573]], "O": [[5.657, 9.439, 2.367], [7.582, 0.454, 7.508], [3.408, 7.805, 0.435], [8.581, 7.573, 4.554], [5.012, 0.664, 7.744], [8.321, 8.462, 2.204], [9.704, 1.099, 6.046], [9.793, 5.664, 8.537], [6.036, 1.21, 10.111], [5.642, 7.329, 3.994], [8.247, 2.106, 9.522], [6.821, 3.374, 1.238], [2.465, 9.392, 6.999], [1.036, 7.006, 6.994], [3.461, 2.064, 3.283], [8.407, 8.212, 9.712], [0.266, 6.673, 4.141], [10.232, 6.994, 1.204], [9.892, 4.213, 0.072], [5.144, 3.762, 3.871], [6.092, 2.074, 6.224], [1.586, 4.158, 2.337], [4.871, 5.404, 9.675], [1.22, 0.384, 2.876], [2.934, 2.134, 9.067], [5.293, 3.225, 8.712], [3.381, 9.457, 3.251], [3.399, 7.023, 5.376], [1.848, 4.358, 8.184], [9.028, 0.332, 3.485], [10.124, 2.783, 7.938], [2.83, 4.48, 4.486], [5.79, 7.147, 0.807], [5.363, 8.891, 6.493], [0.518, 9.369, 4.734], [4.082, 3.694, 0.933], [5.181, 9.189, 9.475], [7.411, 5.531, 2.408], [7.674, 3.626, 7.445], [10.252, 4.669, 5.9], [10.345, 10.43, 9.974], [2.465, 2.262, 6.197], [9.713, 4.646, 2.874], [4.378, 5.671, 2.505], [2.245, 7.337, 2.551], [7.842, 3.296, 4.451], [10.164, 9.333, 7.439], [6.312, 6.94, 8.317], [4.512, 4.344, 6.478], [0.095, 2.655, 4.273], [8.468, 7.466, 6.962], [9.024, 2.414, 1.814], [1.022, 0.73, 7.96], [8.186, 10.539, 1.001], [1.965, 5.581, 10.368], [3.635, 0.592, 1.113], [6.396, 1.131, 2.444], [2.406, 10.046, 9.716], [3.549, 7.119, 8.292], [6.389, 5.843, 5.935], [7.519, 5.101, 9.516], [0.916, 9.09, 1.393], [1.065, 2.25, 0.534], [4.784, 0.597, 4.743], [7.08, 9.791, 4.801], [0.936, 7.788, 9.534]], "Ti": [[0.033, 3.368, 1.47], [1.637, 7.148, 0.729], [3.411, 3.779, 2.699], [8.142, 6.852, 8.67], [7.991, 3.732, 2.765], [8.963, 3.941, 9.13], [3.672, 8.081, 6.766], [4.59, 0.458, 2.777], [1.031, 6.069, 8.525], [1.624, 2.426, 7.728], [7.393, 1.603, 0.725], [1.615, 9.037, 3.235], [10.492, 0.781, 4.313], [4.833, 7.499, 9.702], [7.456, 10.043, 2.858], [6.024, 0.172, 6.084], [1.255, 9.377, 8.341], [6.528, 1.915, 8.235]], "Zr": [[5.791, 5.11, 1.01], [4.249, 0.37, 9.554], [3.35, 4.047, 9.64]]}}, "run_times": ["melt and quench on the learned potential PET-MAD-S 1.6 (with VASP's single points, to correct its pressure), 6 runs (99 to 102 atoms): 3,931 to 5,032 s each on 4 vCPUs (AMD EPYC, Intel Xeon).", "r²SCAN+rVV10 relaxation in VASP, 6 runs (99 to 102 atoms): 223 to 1,346 s each on 16 vCPUs (AMD EPYC, Intel Xeon).", "r²SCAN response to a field in VASP, 4 runs (99 to 102 atoms): 958 to 1,740 s each on 16 vCPUs (AMD EPYC, Intel Xeon).", "r²SCAN+rVV10 force constants in VASP, 4 runs (99 to 102 atoms): 817 to 1,574 s each on 16 vCPUs (AMD EPYC, Intel Xeon).", "r²SCAN+rVV10 elastic constants in VASP, 6 runs (99 to 102 atoms): 675 to 1,410 s each on 16 vCPUs (AMD EPYC, Intel Xeon).", "HSE06 levels in VASP, 4 runs (99 to 102 atoms): 178 to 280 s each on 16 vCPUs (AMD EPYC, Intel Xeon).", "r²SCAN optical spectrum in VASP, 4 runs (99 to 102 atoms): 627 to 855 s each on 16 vCPUs (AMD EPYC, Intel Xeon)."]}